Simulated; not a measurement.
{"formula": "Sr6YCr(BO3)6", "space_group": "R-3", "property": "electric field gradients and quadrupole couplings", "method": {"name": "r²SCAN+U (U = 1 eV on Cr)", "program": "dft", "known_error": "In our tests on 74 crystals, none a known magnet or with a U, 83 quadrupole couplings lay typically 10% from the measured ones, but small ones can be far off, and in four salts with nearly degenerate d orbitals Fe's Mössbauer splittings were mostly 1.6 to 3 times too large."}, "notes": ["The gradients are for atoms at rest. Vzz is the tensor's principal value of largest size. A coupling is the size of eQVzz/h, for the isotope's tabulated quadrupole moment Q (Stone, IAEA, INDC(NDS)-0833, 2021). A site's number counts its element's sites in the structure's order.", "The gradients are those of the magnetic state, whose order, uneven filling of the orbitals or slight distortion can give a site a gradient or an asymmetry that the structure's symmetry forbids. Where it makes a site's atoms differ, the largest is given. An NQR line leaves out the hyperfine field of that order, which would split it.", "The remaining notes are on the crystal's structure and ground state.", "In our tests on oxides, the gap in r²SCAN with a U missed measured ones by 0.5 eV on average, and was about as often too wide as too narrow.", "r²SCAN+U can choose the wrong magnetic order, or give one to a crystal that really has none."], "caution": "Some of these results are doubtful; see the notes after them.", "values": {"sites": {"Sr": {"Vzz_1e21_V_per_m2": -5.44, "asymmetry": 0.67, "isotope": "87Sr", "quadrupole_coupling_size_MHz": 40.1, "highest_NQR_line_MHz": 6.43}, "Y": {"Vzz_1e21_V_per_m2": -4.07, "asymmetry": 0.0}, "Cr": {"Vzz_1e21_V_per_m2": 1.07, "asymmetry": 0.0, "isotope": "53Cr", "quadrupole_coupling_size_MHz": 3.89, "highest_NQR_line_MHz": 1.94}, "B": {"Vzz_1e21_V_per_m2": 2.67, "asymmetry": 0.2, "Vzz_axis": "at 90° to its shortest bond (to O)", "isotope": "11B", "quadrupole_coupling_size_MHz": 2.62, "highest_NQR_line_MHz": 1.32}, "O1": {"Vzz_1e21_V_per_m2": -6.03, "asymmetry": 0.46, "isotope": "17O", "quadrupole_coupling_size_MHz": 3.73, "highest_NQR_line_MHz": 1.08}, "O2": {"Vzz_1e21_V_per_m2": -5.71, "asymmetry": 0.78, "isotope": "17O", "quadrupole_coupling_size_MHz": 3.54, "highest_NQR_line_MHz": 0.969}, "O3": {"Vzz_1e21_V_per_m2": 6.38, "asymmetry": 0.95, "isotope": "17O", "quadrupole_coupling_size_MHz": 3.95, "highest_NQR_line_MHz": 1.05}}}, "structure": {"cell": {"a": 12.194, "c": 9.142}, "sites": [["Sr", "18f", 0.0426, 0.4716, 0.3049], ["Y", "3a", 0, 0, 0], ["Cr", "3b", 0, 0, 0.5], ["B", "18f", 0.0571, 0.1924, 0.2414], ["O", "18f", 0.0071, 0.2632, 0.1909], ["O", "18f", 0.0326, 0.8715, 0.1509], ["O", "18f", 0.0432, 0.157, 0.3874]], "relaxed_in": "r²SCAN+U (U = 1 eV on Cr)", "starting_structure": "a calculated one from the Materials Cloud three-dimensional crystals database, as copied in the data set Massive Atomic Diversity"}, "ground_state": {"method": "r²SCAN+U", "program": "dft", "energy_above_hull_meV_per_atom": 0, "magnetic_order": "ferromagnetic", "kind_of_order_is_decided_in_this_method": false}, "notes_on_the_results": {"notes": ["By Löwdin's projections, B's p orbital along the axis of Vzz holds 0.55 electrons, and the two across it 0.65 each on average. These counts move charge from anions to cations, so they compare only between sites with like neighbours, and to about 0.03 electron. So small an imbalance says little about the gradient.", "Where the asymmetry is near 1, Vzz's sign and axis say little.", "The remaining notes are on the crystal's structure and ground state.", "The magnetic order is undecided, since the lowest states are too close to rank with confidence. The spins lie 7.7 Å or more apart and hardly couple, so they would be paramagnetic at all but the lowest temperatures."]}, "run_times": {"this_property": ["r²SCAN+U single point with electric field gradients (32 atoms, 128 k-points, spin-polarised): 43 s on 16 vCPUs (AMD EPYC).", "r²SCAN+U single point (32 atoms, 128 k-points, spin-polarised): 47 s on 16 vCPUs (AMD EPYC).", "Together these used 24 vCPU-minutes."]}}